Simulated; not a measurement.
{"formula": "BaGeSiS4", "space_group": "P2_1/m", "property": "point defect", "of": {"defect": "Ba vacancy"}, "method": {"name": "HSE06 supercell at one k-point, with the atoms held where r²SCAN+rVV10 left them after a search in PBEsol, and corrected for its size", "program": "VASP 6.6.1, with our DFT code for the band gap and the permittivities, and pydefect 0.10.1 for the correction", "known_error": "This sort of defect wasn't checked systematically, but donors' levels deeper than 0.1 eV were 0.3 eV from measured ones on average, and anion vacancies' 0.5 eV."}, "notes": ["Charges from +2 to −2 were calculated, in a supercell of 56 atoms whose images lie 11.0 Å apart. There, at one mean-value k-point, away from Γ, VASP relaxed 42 defect structures with PBEsol, and then, with r²SCAN+rVV10, the best at each charge that the defect held. A relaxation stops, often at its first step in the second functional, once it is predicted to gain under 4 meV more in the first or 8 meV in the second, and that gain is counted. One that runs out of steps may have up to 50 meV left. The size correction (after Kumagai and Oba) uses a static permittivity of 7.6 to 13.4 by axis.", "Only the nearest neighbours are listed, so longer bonds may be left out.", "The remaining notes are on the crystal's structure and ground state.", "The gap in r²SCAN+rVV10 is typically 20 to 30% too narrow, by our tests."], "caution": "Some of these results are doubtful; see the notes after them.", "values": {"host_band_gap_eV": 3.4, "stable_charges": null, "transition_levels": [{"charges": "+2/0", "above_valence_band_eV": null, "below_conduction_band_eV": null}, {"charges": "0/-2", "above_valence_band_eV": 1.54, "below_conduction_band_eV": 1.86}]}, "structure": {"cell": {"a": 7.403, "b": 6.544, "c": 7.725, "beta": 108.06}, "sites": [["Ba", "2e", 0.012, 0.25, 0.2469], ["Ge", "2e", 0.4877, 0.25, 0.2362], ["Si", "2e", 0.309, 0.25, 0.7721], ["S", "2e", 0.072, 0.25, 0.8646], ["S", "2e", 0.585, 0.25, 0.9694], ["S", "4f", 0.2856, 0.5049, 0.5933]], "relaxed_in": "r²SCAN+rVV10", "starting_structure": "a calculated one from the Alexandria database"}, "ground_state": {"method": "r²SCAN+rVV10", "program": "our DFT code", "energy_above_hull_meV_per_atom": 30, "magnetic_order": "none"}, "notes_on_the_results": {"notes": ["VASP then ran HSE06 on five of the defect's structures and on the perfect cell, with the atoms held. Those are the states that were stable in r²SCAN or might become so, and the hybrid hasn't tested any other charge. The valence-band top is the perfect cell's highest level, moved by r²SCAN's step from its k-point to the true top, and the gap of 3.4 eV is HSE06's by our DFT code.", "As the Fermi level rises through the gap, the defect's charge seems to go from +2 to 0, then −2. (+2/0) isn't settled: at a charge of +1, its electron might trap itself in so polar a crystal, and no distortion that would trap it was calculated. Whatever that state's energy, the charges +2 and 0 cross 1.04 eV above the valence-band top and 2.36 eV below the conduction-band bottom. The charge of 0 may not be stable at all, since the state at a charge of +1 may lie lower. (0/−2) lies 1.54 eV above the valence-band top and 1.86 eV below the conduction-band bottom. It takes more than one electron at once (negative U), and there the charge −1 lies 0.43 eV higher.", "Counting from the valence-band top, the study from r²SCAN+rVV10's energies, in the same gap, has (+2/0) unsettled at 0.92 eV; (0/−2) at 1.40 eV.", "At a charge of −2, its 8 nearest S (at first 3.12 to 3.39 Å away) move by up to 0.3 Å outwards and 0.4 Å inwards, and its nearest Ge (at first 3.55 Å away) moves about 0.05 Å inwards. At a charge of 0, one S atom nearby moves 1.6 Å towards the site, and then has 1 Si at 2.16 Å and 1 Ge at 2.28 Å. At a charge of +2, one S atom nearby moves 1.7 Å towards the site, and then has 1 Si at 2.16 Å and 1 Ge at 2.26 Å, while 2 other S atoms move 0.9 to 1.5 Å.", "At a charge of +2 and 0 at least one starting structure didn't settle, or rearranged the whole cell, and is left out. At a charge of 0 or above, the vacancy's holes can bond the anions around it in many ways. So further starting structures brought those anions together, or moved one towards the empty site. The most promising new structures, if any, were also relaxed in r²SCAN+rVV10, and count where it finds them clearly lower. A still lower one isn't ruled out.", "HSE06 often makes so wide a gap too narrow, by a few tenths of an eV or, in the widest, by over 2 eV, so levels may lie further from one edge or both than is given, and one just inside the true gap may be missed."]}, "run_times": {"this_property": ["Our DFT code, r²SCAN single point (14 atoms, 24 k-points): 11 s on 4 vCPUs (AMD EPYC).", "Our DFT code, r²SCAN single point (14 atoms, 120 k-points): 14 s on 16 vCPUs (AMD EPYC).", "Our DFT code, r²SCAN single point with band energies, 2 runs (14 atoms, 24 k-points): 6 s (bands at 40 k-points) and 12 s (bands at 85 k-points) on 16 vCPUs (AMD EPYC).", "Our DFT code, r²SCAN single point with band energies, 3 runs (14 atoms): from 15 s (24 k-points, bands at 20 k-points) to 21 s (24 k-points, bands at 36 k-points) on 4 vCPUs (AMD EPYC), summing to 53 s.", "Our DFT code, HSE06 single point with band energies (14 atoms, 24 k-points, bands at 4 k-points): 1.7 min on 16 vCPUs (AMD EPYC).", "Our DFT code, r²SCAN DFPT Γ-point phonons, permittivity and Born charges with their ground state (14 atoms, 40 k-points, further k-points of its own for the field's response): 46 s on 16 vCPUs (AMD EPYC).", "pydefect, finite-size charge corrections, 48 runs: 2 to 4 s each on 4 vCPUs, summing to 1.8 min.", "Its runs, timed or not, include those on the perfect crystal, and the semilocal search for the defect's structures."]}}